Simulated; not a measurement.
{"property": "hyperfine couplings of a paramagnetic defect, as ESR and ENDOR would see them", "host": "germanium", "formula": "Ge", "defect": "S on a site of Ge next to a vacancy of Ge", "symbol": "S_Ge–v_Ge", "charge": 1, "spin_S": "1/2", "method": "Every coupling is calculated by DFT, and not measured, in the plane-wave PAW program VASP 6.6.1 (a patched build), with the tensors as in Szász, Hornos, Marsman and Gali (Phys. Rev. B 88, 075202). Each is under its method's name: the screened hybrid HSE06; DD-PBE0, an unscreened hybrid with a share of 1/ε∞ = 0.065 of exact exchange (with ε∞ from HSE06 in our DFT code); the meta-GGA r²SCAN; or the GGA PBEsol. With less exact exchange a trapped carrier tends to spread further. The cell has 216 sites, on the measured lattice (at 298 K, doi:10.1107/S0021889875010965), with one mean-value k-point, a cutoff of 280 eV and the PAW files Ge_GW and S_GW. The starting structure and the spin came from an earlier search over sites, shapes and spins, in r²SCAN and HSE06 in our DFT code. HSE06 relaxed it at that spin, aiming at forces under 0.05 eV/Å. Each method was then made self-consistent at that one structure and spin, from HSE06's orbitals. To show the one k-point's error, which is probably smaller in the hybrids, PBEsol was also run on a 2×2×2 Monkhorst–Pack mesh. It leaves out the frozen core's polarisation at Ge and S. No quadrupole coupling is given for Ge, as the field gradient there depends too much on the PAW file or on spin–orbit coupling. The calculation is scalar-relativistic, with no spin–orbit coupling, and so has no g shift and no orbital term. It has no vibrations either. Nuclear spins, moments and abundances are from EasySpin's table, after Stone (IAEA INDC(NDS)-0658 and 0650).", "lab_check": "For nuclei other than transition-metal guests' own, the method passed its check against 73 measured couplings of 45 centres: HSE06's median error in a coupling's size was 7%, with 65 within 30%. DD-PBE0's was 7%, r²SCAN's 10% and PBEsol's 19%. HSE06's median error in 16 measured quadrupole couplings' sizes was 8%, and 58 of 71 centres had the point group of their source's model. Signs weren't checked, and many of the measured values were read from abstracts or from others' tables. Another 8 measured centres have no finished calculation.", "known_error": "In tests in HSE06 on a few centres, the largest coupling of the atom with the most spin changed by up to 7% in a cell twice as large (5 centres, in SiC, AlN, Si₃N₄ and HfO₂), by up to 3% with a higher cutoff and finer grids (9 centres), and by under 1% when relaxed further (10). In the first two of those tests, weaker couplings changed by up to 11% and 6%. All of those were at the Γ point. For five more centres in smaller cells of InGaZnO₄, In₂O₃ and ZnO, three of them at a mean-value point, the higher cutoff and finer grids changed none by over 4%. In narrower gaps the spin reaches further, and the errors are larger: for Se⁺ in Si, in PBEsol, 512 sites on a mesh changed the nearest Si's coupling by about 20%, and a weaker one by over a factor of two. Each PAW file was tested on a few small radicals or free ions, against all-electron X2C in PySCF in the same functional, with the coupling's operator by our own code. Each isotope below has VASP's error in a for the worst test with s-like spin, and for the worst with pure p or d spin, whose a comes from polarisation alone, where there was such a test. Those errors are percentages of the all-electron HSE06 value, and a positive one lies on the side away from zero. With p or d spin, much of r²SCAN's and PBEsol's difference from HSE06 in a is this error in the core's treatment, so b and the atoms' spins compare the functionals more fairly. The field gradients weren't tested in that way. Quadrupole couplings of B, Zn, Ga, Ge and In may be somewhat off. Searching 61 defects again, with three times the random moves, found a lower state at 7 of their 183 stable charges (4%).", "definitions": "Couplings are for H = S·A·I, with the state's whole spin S, and include the sign of the isotope's magnetic moment. The isotropic part a is the contact term. The axial part b is half of the dipolar principal value of largest size, so an axial tensor has a + 2b along its axis and a − b across it. At g = 2, 28.0 MHz splits a line by 1 mT. Vzz is the electric field gradient's principal value of largest size, and η is |Vxx − Vyy|/|Vzz|. In the methods other than HSE06, b and Vzz are from the principal values whose axes lie nearest to HSE06's. An atom's spin is the net spin, in electrons, of all the space that is nearer to it than to any other atom, so a vacancy's is shared among its neighbours. The parts by angular momentum are those within its PAW sphere, which misses much of a diffuse orbital and can take in some of a neighbour's. Places are in Å from the defect's middle. They and the axes are in the Cartesian frame of the primitive cell below. A small v is a vacancy.", "notes": ["In HSE06 13% of the net spin lies on the half of the cell's atoms that are furthest from the defect and from its main spins, so its couplings probably depend on the cell's size.", "In PBEsol on the mesh a level is partly filled, or a filled one lies above an empty one, so there the state isn't a gapped ground state at this spin.", "In PBEsol the largest coupling of the atom with the most spin differs between the one k-point and the mesh by 56% of the larger, so the other methods' values may be rough too."], "structure_in_HSE06": {"in_words": "One S lies on a 4-fold site of Ge, with 3 Ge at 2.41 Å. A 4-fold site of Ge is empty, 2.57 Å from the S.", "atoms_as_element_x_y_z_spin": ["S -0.74 -0.74 0.74 0.00", "Ge 2.09 -0.35 -1.91 0.05", "Ge 2.09 1.92 0.36 0.05", "Ge -0.48 2.05 -2.04 0.33", "Ge -2.13 -2.11 -0.68 0.00", "Ge -2.13 0.68 2.11 0.00", "Ge 0.68 -2.12 2.12 0.00"]}, "spin_on_all_atoms_by_element": {"HSE06": {"Ge": 0.99, "S": 0.01}, "DD-PBE0": {"Ge": 0.99, "S": 0.01}, "r²SCAN": {"Ge": 0.99, "S": 0.01}, "PBEsol": {"Ge": 0.99, "S": 0.01}, "PBEsol on the mesh": {"Ge": 0.99, "S": 0.01}}, "isotopes": {"³³S": {"I": "3/2", "γ/2π_MHz/T": 3.272, "Q_barn": -0.0678, "natural_abundance_percent": 0.76, "tests_on_radicals": {"with s-like spin": {"all_electron_a_in_HSE06_MHz": 230, "VASP's_error_percent": {"HSE06": 1, "r²SCAN": -3, "PBEsol": 3}}, "with pure p spin": {"all_electron_a_in_HSE06_MHz": 34.3, "VASP's_error_percent": {"HSE06": -1, "r²SCAN": -18, "PBEsol": 18}}, "VASP's_error_in_b_in_HSE06_percent": 0}}, "⁷³Ge": {"I": "9/2", "γ/2π_MHz/T": -1.49, "Q_barn": -0.19, "natural_abundance_percent": 7.73, "tests_on_radicals": {"with s-like spin": {"all_electron_a_in_HSE06_MHz": -209, "VASP's_error_percent": {"HSE06": 1, "r²SCAN": -2, "PBEsol": 1}}, "with pure p spin": {"all_electron_a_in_HSE06_MHz": -60.2, "VASP's_error_percent": {"HSE06": -3, "r²SCAN": -14, "PBEsol": 0}}, "VASP's_error_in_b_in_HSE06_percent": 1}}}, "about_the_shells": "No symmetry was imposed on the runs. The approximate point group has those of the crystal's operations that keep the nearby atoms within 0.07 Å (0.2 Å in a flexible network, if its bonds match), and the main spins and their couplings within 15%, in HSE06 or on a mesh if one was run. Spins and tensors are averaged over it, since the supercell and its k-point often have less symmetry than the defect. Where they split like nuclei by more than that, the group found is too low. A shell is the nuclei of one element that lie about as far from the defect's middle and whose principal values match within about 5% of the largest, by symmetry or by chance. Its values are their mean, and its place, neighbours and axis are those of one of them. Only the defect's own atoms, those with the most spin and the most strongly coupled are given, and none that lies nearly as close to the defect's image in the next cell. The values are for one frozen structure, whose spin can be gathered on fewer atoms than ESR finds. A real centre that hops or tunnels between like distortions shows their average, and one on another of the host's sites may differ.", "approximate_point_group": "Cs", "shells": [{"nucleus": "³³S", "count": 1, "role": "the defect's own", "place_Å": "-0.74 -0.74 0.74", "from_the_nearest_atom_with_the_most_spin_Å": 3.95, "neighbours": "3 Ge at 2.41 Å", "spin_on_each_atom": {"HSE06": 0.005, "DD-PBE0": 0.005, "r²SCAN": 0.005, "PBEsol": 0.005, "PBEsol on the mesh": 0.008}, "spin_in_its_sphere_in_HSE06": {"p": 0.001}, "isotropic_a_MHz": {"HSE06": -0.96, "DD-PBE0": -0.44, "r²SCAN": -0.1, "PBEsol": 0.65, "PBEsol on the mesh": 0.41}, "axial_b_MHz": {"HSE06": 0.13, "DD-PBE0": 0.18, "r²SCAN": 0.13, "PBEsol": 0.22, "PBEsol on the mesh": -0.23}, "principal_values_in_HSE06_MHz": [-1.21, -0.98, -0.71], "quadrupole_coupling_eQVzz/h_MHz": {"HSE06": 22.2, "DD-PBE0": 21.3, "r²SCAN": 21.5, "PBEsol": 20.6, "PBEsol on the mesh": 21.7}, "η_in_HSE06": 0.01}, {"nucleus": "⁷³Ge", "count": 1, "role": "the one with the most spin in HSE06", "caution": "Some of these results are doubtful; see the notes after them.", "place_Å": "-0.48 2.05 -2.04", "neighbours": "3 Ge at 2.46 to 2.48 Å", "spin_on_each_atom": {"HSE06": 0.332, "DD-PBE0": 0.252, "r²SCAN": 0.293, "PBEsol": 0.203, "PBEsol on the mesh": 0.093}, "spin_in_its_sphere_in_HSE06": {"s": 0.05, "p": 0.146, "d": -0.001}, "isotropic_a_MHz": {"HSE06": -177, "DD-PBE0": -141, "r²SCAN": -157, "PBEsol": -123, "PBEsol on the mesh": -54.6}, "axial_b_MHz": {"HSE06": -15.3, "DD-PBE0": -11.3, "r²SCAN": -13.8, "PBEsol": -8.81}, "principal_values_in_HSE06_MHz": [-208, -162, -162], "axis_of_b_in_HSE06": "0.59 -0.57 0.57", "notes_on_the_results": {"caution": ["Between the one k-point and the mesh, PBEsol differs by over a third in this shell's largest hyperfine coupling, so every method is rough there."]}}, {"nucleus": "⁷³Ge", "count": 2, "place_Å": "2.09 1.92 0.36", "from_the_nearest_atom_with_the_most_spin_Å": 3.52, "neighbours": "3 Ge at 2.47 to 2.54 Å", "spin_on_each_atom": {"HSE06": 0.049, "DD-PBE0": 0.046, "r²SCAN": 0.045, "PBEsol": 0.044, "PBEsol on the mesh": 0.041}, "spin_in_its_sphere_in_HSE06": {"s": 0.01, "p": 0.017, "d": 0.002}, "isotropic_a_MHz": {"HSE06": -37.5, "DD-PBE0": -31.3, "r²SCAN": -36.3, "PBEsol": -27.5, "PBEsol on the mesh": -33.4}, "axial_b_MHz": {"HSE06": -2.03, "DD-PBE0": -1.84, "r²SCAN": -1.93, "PBEsol": -1.73, "PBEsol on the mesh": -1.34}, "principal_values_in_HSE06_MHz": [-41.6, -36.0, -35.0], "axis_of_b_in_HSE06": "0.64 0.48 0.60"}, {"nucleus": "⁷³Ge", "count": 2, "caution": "Some of these results are doubtful; see the notes after them.", "place_Å": "3.54 -2.00 -0.75", "from_the_nearest_atom_with_the_most_spin_Å": 5.85, "neighbours": "4 Ge at 2.44 to 2.48 Å", "spin_on_each_atom": {"HSE06": 0.038, "DD-PBE0": 0.035, "r²SCAN": 0.037, "PBEsol": 0.032, "PBEsol on the mesh": 0.018}, "spin_in_its_sphere_in_HSE06": {"s": 0.004, "p": 0.021}, "isotropic_a_MHz": {"HSE06": -10.6, "DD-PBE0": -8.62, "r²SCAN": -11.1, "PBEsol": -7.56, "PBEsol on the mesh": -4.74}, "axial_b_MHz": {"HSE06": -2.27, "DD-PBE0": -2.11, "r²SCAN": -2.26, "PBEsol": -1.95, "PBEsol on the mesh": -0.78}, "principal_values_in_HSE06_MHz": [-15.1, -8.47, -8.19], "axis_of_b_in_HSE06": "0.65 -0.59 0.48", "notes_on_the_results": {"caution": ["Between the one k-point and the mesh, PBEsol differs by over a third in this shell's largest hyperfine coupling, so every method is rough there."]}}, {"nucleus": "⁷³Ge", "count": 2, "caution": "Some of these results are doubtful; see the notes after them.", "place_Å": "-2.02 0.79 -3.53", "from_the_nearest_atom_with_the_most_spin_Å": 2.48, "neighbours": "4 Ge at 2.44 to 2.48 Å", "spin_on_each_atom": {"HSE06": 0.047, "DD-PBE0": 0.042, "r²SCAN": 0.042, "PBEsol": 0.038, "PBEsol on the mesh": 0.018}, "spin_in_its_sphere_in_HSE06": {"s": 0.002, "p": 0.02, "d": 0.003}, "isotropic_a_MHz": {"HSE06": -6.37, "DD-PBE0": -7.04, "r²SCAN": -7.96, "PBEsol": -8.4, "PBEsol on the mesh": -4.3}, "axial_b_MHz": {"HSE06": -2.48, "DD-PBE0": -2.14, "r²SCAN": -2.32, "PBEsol": -1.86, "PBEsol on the mesh": -0.67}, "principal_values_in_HSE06_MHz": [-11.3, -4.3, -3.48], "axis_of_b_in_HSE06": "0.72 0.38 0.59", "notes_on_the_results": {"caution": ["Between the one k-point and the mesh, PBEsol differs by over a third in this shell's largest hyperfine coupling, so every method is rough there."]}}, {"nucleus": "⁷³Ge", "count": 2, "caution": "Some of these results are doubtful; see the notes after them.", "place_Å": "-3.49 4.97 -2.17", "from_the_nearest_atom_with_the_most_spin_Å": 4.19, "neighbours": "4 Ge at 2.44 to 2.47 Å", "spin_on_each_atom": {"HSE06": 0.038, "DD-PBE0": 0.035, "r²SCAN": 0.037, "PBEsol": 0.031, "PBEsol on the mesh": 0.016}, "spin_in_its_sphere_in_HSE06": {"s": 0.002, "p": 0.021, "d": 0.001}, "isotropic_a_MHz": {"HSE06": -6.26, "DD-PBE0": -5.5, "r²SCAN": -7.01, "PBEsol": -6.13, "PBEsol on the mesh": -3.36}, "axial_b_MHz": {"HSE06": -2.46, "DD-PBE0": -2.18, "r²SCAN": -2.41, "PBEsol": -1.91, "PBEsol on the mesh": -0.78}, "principal_values_in_HSE06_MHz": [-11.2, -3.94, -3.67], "axis_of_b_in_HSE06": "0.64 -0.59 0.49", "notes_on_the_results": {"caution": ["Between the one k-point and the mesh, PBEsol differs by over a third in this shell's largest hyperfine coupling, so every method is rough there."]}}, {"nucleus": "⁷³Ge", "count": 1, "caution": "Some of these results are doubtful; see the notes after them.", "place_Å": "-0.67 4.98 -4.98", "from_the_nearest_atom_with_the_most_spin_Å": 4.16, "neighbours": "4 Ge at 2.45 to 2.46 Å", "spin_on_each_atom": {"HSE06": 0.034, "DD-PBE0": 0.032, "r²SCAN": 0.034, "PBEsol": 0.028, "PBEsol on the mesh": 0.014}, "spin_in_its_sphere_in_HSE06": {"s": 0.002, "p": 0.02, "d": 0.001}, "isotropic_a_MHz": {"HSE06": -6.05, "DD-PBE0": -5.07, "r²SCAN": -6.64, "PBEsol": -4.77, "PBEsol on the mesh": -2.29}, "axial_b_MHz": {"HSE06": -2.17, "DD-PBE0": -1.98, "r²SCAN": -2.17, "PBEsol": -1.75, "PBEsol on the mesh": -0.68}, "principal_values_in_HSE06_MHz": [-10.4, -3.94, -3.82], "axis_of_b_in_HSE06": "0.61 -0.56 0.56", "notes_on_the_results": {"caution": ["Between the one k-point and the mesh, PBEsol differs by over a third in this shell's largest hyperfine coupling, so every method is rough there."]}}], "agreement_between_methods": {"about": "Each is against HSE06. The overlap is 1 − Σ|s − s′|/Σ(|s| + |s′|) over all atoms, and is 1 where their spins are the same. The counts and the mean are over the shells above that have a principal value of 5 MHz or more in HSE06, and the mean is of the changes' sizes, in the principal value whose axis lies nearest to that of HSE06's largest.", "DD-PBE0": {"overlap_of_the_atoms'_spins": 0.89, "shells_with_the_same_sign_of_a": "6 of 6", "same_strongest_shell": true, "mean_change_in_the_largest_principal_value_percent": 13}, "r²SCAN": {"overlap_of_the_atoms'_spins": 0.93, "shells_with_the_same_sign_of_a": "6 of 6", "same_strongest_shell": true, "mean_change_in_the_largest_principal_value_percent": 7}, "PBEsol": {"overlap_of_the_atoms'_spins": 0.81, "shells_with_the_same_sign_of_a": "6 of 6", "same_strongest_shell": true, "mean_change_in_the_largest_principal_value_percent": 20}}, "host_crystal": {"space_group": "Fd-3m", "primitive_cell_Å": ["0.0000 2.8289 -2.8289", "-2.8285 -2.8288 0.0000", "0.0000 2.8289 2.8289"], "supercell_matrix": [[3, 6, 3], [3, 0, 3], [3, 0, -3]], "nearest_image_Å": 17}, "run_times": ["a rough start in PBEsol or PBEsol+U, an HSE06 relaxation, and the couplings in HSE06 and then in the three other methods, and in PBEsol on a mesh, in VASP (215 atoms): 7,770 s on 32 vCPUs (AMD EPYC)."]}